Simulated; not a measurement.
{"formula": "Ga3Cl7", "space_group": "Pna2_1", "property": "band gap under pressure", "method": {"name": "r²SCAN+rVV10, from cells of slightly less and more volume with the shape and atoms relaxed, at 0 K", "program": "dft", "known_error": "In our tests of r²SCAN on nine mostly stiff crystals without moments, the gap's dE/d ln V was on average 1.0 eV from the measured one and its dE/dP 7 meV per GPa, though a soft crystal's error per GPa can be many times that."}, "notes": ["The remaining notes are on the crystal's structure and ground state.", "The gap of a halide in r²SCAN+rVV10 is typically 25 to 35% too narrow, by our tests."], "caution": "Some of these results are doubtful; see the notes after them.", "structure": {"cell": {"a": 11.651, "b": 8.67, "c": 10.446}, "sites": [["Ga", "4a", 0.0956, 0.1377, 0], ["Ga", "4a", 0.1151, 0.6217, 0.1088], ["Ga", "4a", 0.1757, 0.0741, 0.3451], ["Cl", "4a", 0.0012, 0.8067, 0.1621], ["Cl", "4a", 0.0177, 0.1797, 0.2801], ["Cl", "4a", 0.0323, 0.4555, 0.9825], ["Cl", "4a", 0.1542, 0.8712, 0.4651], ["Cl", "4a", 0.2064, 0.545, 0.6887], ["Cl", "4a", 0.2161, 0.5235, 0.2586], ["Cl", "4a", 0.2427, 0.7521, 0.978]], "relaxed_in": "r²SCAN+rVV10", "starting_structure": "a calculated one from the Materials Project"}, "values": {"gap_slope_with_pressure_meV_per_GPa": -69.2, "gap_slope_with_log_volume_eV": 0.81, "least_direct_gap_slope_with_log_volume_eV": 0.74, "hydrostatic_bulk_modulus_GPa": 11.7}, "ground_state": {"method": "r²SCAN+rVV10", "program": "dft", "energy_above_hull_meV_per_atom": 14, "band_gap_eV": 4.35, "magnetic_order": "none"}, "notes_on_the_results": {"notes": ["With 2% less and more volume (steps of 0.02 in ln V), and the shape and atoms relaxed, the pressure changes by +0.26 and −0.21 GPa, which is a bulk modulus of 11.7 GPa. Each 1% of volume changes a by 0.35%, b by 0.19% and c by 0.46%.", "The r²SCAN+rVV10 gap changes by −18 meV when squeezed and by +14 meV when stretched, so dE/d ln V is 0.81 eV and dE/dP is −69.2 meV per GPa.", "The least direct gap changes by −16 meV when squeezed and by +13 meV when stretched, so its dE/d ln V is 0.74 eV and its dE/dP is −63.6 meV per GPa.", "A slope of under 1 eV in the volume is within the method's error, so even its sign is unsure."]}, "run_times": {"this_property": ["r²SCAN+rVV10 relaxation in a fixed cell, 8 runs (40 atoms, 54 k-points): from 74 s (1 step) to 4.4 min (4 steps) on 16 vCPUs (Intel Xeon), summing to 18 min.", "r²SCAN+rVV10 single point with band energies, 3 runs (40 atoms, 12 k-points, bands at 21 k-points): 31 to 56 s each on 16 vCPUs (Intel Xeon), summing to 2.0 min.", "Together these used 5.3 vCPU-hours."]}}